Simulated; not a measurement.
{"formula": "RbSrNbSe4", "space_group": "P2_1/m", "property": "refractive index and optical absorption", "method": {"name": "r²SCAN+rVV10 by independent particles, moved to HSE06's gap, without excitons, local fields, phonons or spin–orbit coupling", "program": "dft", "known_error": "In our tests on 54 crystals with direct gaps over 1.2 eV, it missed the refractive index measured below the gap by 3% on average, while Abbe numbers were about a quarter too high, and absorption near the edge was often only half the measured."}, "notes": ["The onsets share the error of HSE06's gap. In our tests on 150 semiconductors to which it gave 1 to 4 eV, HSE06 missed the measured gap by 0.3 eV on average, and was up to about 1 eV too narrow in ionic ones.", "The remaining notes are on the crystal's structure and ground state.", "The gap in r²SCAN+rVV10 is typically 20 to 30% too narrow, by our tests."], "structure": {"cell": {"a": 7.142, "b": 7.143, "c": 9.336, "beta": 108.19}, "sites": [["Rb", "2e", 0.2263, 0.25, 0.4326], ["Sr", "2e", 0.2698, 0.25, 0.9506], ["Nb", "2e", 0.7087, 0.25, 0.8123], ["Se", "2e", 0.9031, 0.25, 0.0721], ["Se", "2e", 0.9102, 0.25, 0.6498], ["Se", "4f", 0.4867, 0.5112, 0.7659]], "relaxed_in": "r²SCAN+rVV10", "starting_structure": "a calculated one from the Alexandria database"}, "values": {"refractive_index_at_long_wavelengths": 2.35, "electronic_permittivity": 5.53, "refractive_index_at_589_nm": 2.59, "refractive_index_at_589_nm_by_polarisation": {"perpendicular to the ab plane": 2.51, "along a": 2.62, "along b": 2.65}, "birefringence_at_long_wavelengths": 0.084, "birefringence_at_589_nm": 0.141, "abbe_number": null, "onset_of_direct_absorption_at_1_per_μm_eV": 2.72, "onset_above_band_gap_eV": 0.32, "onset_of_direct_absorption_at_10_per_μm_eV": 2.86, "direct_absorption_at_589_nm_per_μm": 0, "efficiency_of_an_ideal_solar_cell_0.5_μm_thick_by_direct_absorption_percent": 7.8}, "ground_state": {"method": "r²SCAN+rVV10", "program": "dft", "energy_above_hull_meV_per_atom": 15, "magnetic_order": "none"}, "notes_on_the_results": {"notes": ["Every transition is moved up by 0.50 eV, which makes the least direct gap 2.43 eV, as in HSE06. The band gap in HSE06 is 2.41 eV, and without phonons nothing is absorbed between the two.", "The transition across r²SCAN+rVV10's least direct gap, at Γ, is forbidden or nearly so: its Kane energy 2|p|²/m is under 0.01 eV. The first transition at that point whose mean Kane energy is 1 eV or more lies 0.43 eV higher.", "Some polarisation reaches 1 per μm at 2.70 eV, and at 2.93 eV all of them do, a spread of 0.23 eV. The first polarisation lies along b and the last at 49° from a, 90° apart.", "Up to 9 eV, the mean ε₂, smoothed by 0.1 eV, has peaks of 6.3 at 3.4 eV, 7.0 at 4.5 eV, 5.1 at 6.3 eV and 4.4 at 8.4 eV.", "The mean index rises by 0.2933 from 656 to 486 nm, for an Abbe number of 5.4, which doesn't count, since the crystal absorbs at or near those wavelengths.", "Sunlight (AM1.5G) offers 7.4 mA/cm² above the band gap of 2.41 eV, of which a film 500 nm thick on a mirror, with no reflection at its front, absorbs 4.0. With only the radiative loss of a perfect absorber with that gap, a film's efficiency would be 7.8%."]}, "run_times": {"this_property": ["HSE06 single point with band energies (14 atoms, 24 k-points, bands at 6 k-points): 47 s on 16 vCPUs (Intel Xeon).", "r²SCAN+rVV10 single point with independent-particle optics (14 atoms, 36 k-points, 195 bands, k·p interpolation between the k-points): 3.2 min on 4 vCPUs (Intel Xeon).", "r²SCAN+rVV10 single point with independent-particle optics (14 atoms, 36 k-points, 1 k-point for the optics, 48 empty bands): 81 s on 4 vCPUs (Intel Xeon).", "Together these used 31 vCPU-minutes."]}}